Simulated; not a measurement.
{"formula": "YbMgAu", "space_group": "Pnma", "property": "relaxed structure and formation energy", "method": {"name": "r²SCAN", "program": "our DFT code", "known_error": "On alloys and other crystals with few anions or none in our tests, it missed measured formation enthalpies by 0.05 eV per atom and volumes by 1.5% on average."}, "notes": ["A learned potential took the relaxation's first steps, and DFT finished it. No distortion of lower symmetry was looked for, except any that an order of spins or orbitals brings, so the crystal may be unstable against one.", "The values with spin–orbit coupling rest on a further run, with no atom moved. All the others leave it out. In our tests on six compounds, our DFT code and VASP differed by 0.01 eV per atom on average in the coupling's effect on the formation energy.", "The hull is built from a list of measured and predicted phases of these elements, in the same method. Most of those were relaxed by a learned potential and then loosely by DFT, which in a few left the potential's cell as it was.", "In our tests the cohesive energies of 22 transition metals missed by 0.4 eV per atom on average, and a compound carries its elements' errors in proportion.", "The states at the Fermi level are averaged over about 0.1 eV.", "The formation energy is relative to fcc Yb, hcp Mg and fcc Au.", "r²SCAN binds trivalent Yb too weakly, by about 0.6 eV for each Yb atom beyond its usual error, and divalent YbCl₂ by 0.4, in our tests against measurement. It also puts Yb's filled 4f levels too high, which narrows the gap of a compound of divalent Yb or closes it."], "caution": "Some of these results are doubtful; see the notes after them.", "structure": {"cell": {"a": 7.271, "b": 4.344, "c": 8.634}, "sites": [["Yb", "4c", 0.0379, 0.25, 0.1744], ["Mg", "4c", 0.1369, 0.25, 0.5597], ["Au", "4c", 0.2591, 0.25, 0.8713]], "relaxed_in": "r²SCAN", "before_relaxation": {"source": "a measured one from the Crystallography Open Database", "space_group": "Pnma", "cell": {"a": 7.384, "b": 4.362, "c": 8.646}, "sites": [["Yb", "4c", 0.0341, 0.25, 0.1745], ["Mg", "4c", 0.1391, 0.25, 0.5618], ["Au", "4c", 0.2653, 0.25, 0.8726]]}}, "values": {"formation_energy_eV_per_atom": -0.731, "energy_above_hull_meV_per_atom": 0, "cohesive_energy_eV_per_atom": 3.12, "band_gap_eV": 0.0, "states_at_fermi_level_per_eV_per_atom": 0.74, "unenhanced_sommerfeld_coefficient_mJ_per_K2_per_mol_of_atoms": 1.75, "density_g_per_cm3": 9.6, "volume_Å3_per_atom": 22.72, "magnetic_order": "none", "formation_energy_with_spin_orbit_eV_per_atom": -0.762, "band_gap_with_spin_orbit_eV": 0.0, "states_at_fermi_level_with_spin_orbit_per_eV_per_atom": 1.41, "dimensions_of_bonding": 3, "is_polar": false, "nearest_neighbours_Å": {"Mg–Au": 2.81, "Yb–Au": 3.07}, "neighbours": {"Yb": "5 Au (1 at 3.07, 2 at 3.09 and 2 at 3.13 Å), 6 Mg at 3.36 to 3.55 Å and 4 Yb (2 at 3.75 and 2 at 3.86 Å)", "Mg": "4 Au (1 at 2.81, 2 at 2.82 and 1 at 2.83 Å), 2 Mg at 3.12 Å and 6 Yb at 3.36 to 3.55 Å [distorted cuboctahedron]", "Au": "4 Mg (1 at 2.81, 2 at 2.82 and 1 at 2.83 Å) and 5 Yb (1 at 3.07, 2 at 3.09 and 2 at 3.13 Å)"}, "lowest_mixture_of_other_formulas": [{"formula": "Yb5Au4", "space_group": "Pnma", "share_of_atoms": 0.545, "formation_energy_eV_per_atom": -0.893, "structure_is_from": "the Materials Project"}, {"formula": "Mg3Au", "space_group": "P6_3cm", "share_of_atoms": 0.364, "formation_energy_eV_per_atom": -0.434, "structure_is_from": "the Materials Project"}, {"formula": "YbMg2", "space_group": "P6_3/mmc", "share_of_atoms": 0.091, "formation_energy_eV_per_atom": -0.126, "structure_is_from": "the Materials Project"}], "energy_above_that_mixture_meV_per_atom": -75}, "measured": ["Measured at an unlisted temperature: a = 7.384 Å, b = 4.362 Å and c = 8.646 Å (Pöttgen et al., Zeitschrift für anorganische und allgemeine Chemie, 2000; COD 1510232). The relaxed volume is 2.1% smaller. In the measured cell, the relaxed fractional coordinates put every atom within 0.05 Å of its measured place.", "Measurements find no magnetic order, down to about 2 K, by heat capacity, on a polycrystal (Hartmann et al., arXiv:cond-mat/0508528, 2005).", "Measured: volume 23.21 Å³/atom (diffraction)."], "notes_on_the_results": {"notes": ["Learned potentials relaxed some other structures of this formula and put them higher, and DFT didn't calculate them, so one may still be lower. The nearest is in space group P-62m, and is estimated to lie about 10 meV per atom higher.", "The relaxed crystal is itself among the listed phases, one from the Materials Project, and the Materials Project or the COD lists a sample in its space group.", "No lower state came from starting with parallel or opposed spins.", "Spin–orbit coupling's change in the states at the Fermi level is so large that it may come from a sharp peak in the density of states, and is then unreliable."]}, "run_times": {"relaxation_and_ground_state": ["The learned potential PET-MAD, first guess at the structure, which DFT may not use (12 atoms): 14 s on 4 vCPUs (AMD EPYC).", "Our DFT code, r²SCAN single point, 8 runs (12 atoms): from 28 s (120 k-points, light settings) to 6.6 min (120 k-points, spin-polarised, light settings) on 4 vCPUs (AMD EPYC), summing to 19 min.", "Our DFT code, r²SCAN single point, 4 runs: from 22 s (12 atoms, 320 k-points) to 1.7 min (24 atoms, 72 k-points, spin-polarised, light settings) on 16 vCPUs (AMD EPYC), summing to 4.6 min.", "Our DFT code, r²SCAN relaxation (12 atoms, 144 k-points, 6 steps): 63 s on 16 vCPUs (AMD EPYC).", "Our DFT code, r²SCAN single point with band energies (12 atoms, 168 k-points, bands at 170 k-points): 33 s on 16 vCPUs (AMD EPYC).", "Our DFT code, r²SCAN single point with density of states (12 atoms, 72 k-points, 576-point k-mesh for the density of states): 23 s on 16 vCPUs (AMD EPYC).", "Our DFT code, r²SCAN+SOC single point with density of states (12 atoms, 72 k-points, 576-point k-mesh for the density of states): 4.5 min on 16 vCPUs (AMD EPYC).", "Together these used 4.3 vCPU-hours."]}}